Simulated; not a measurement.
{"formula": "SbN2Se2", "space_group": "C2/m", "property": "relaxed structure and formation energy", "method": {"name": "r²SCAN+rVV10", "program": "dft", "known_error": "On layered crystals in our tests, it missed measured formation enthalpies by 0.08 eV per atom and volumes by 1.9% on average. Its competing phases and elements may have used any of our builds. Put on one zero, their energies agreed within 0.13 meV per atom in nine of ten, but about one magnetic run in fifty ended in another state."}, "notes": ["A learned potential took the relaxation's first steps, and DFT finished it. No distortion of lower symmetry was looked for, except any that an order of spins or orbitals brings, so the crystal may be unstable against one.", "The values with spin–orbit coupling rest on a further run, with no atom moved. All the others leave it out.", "The hull is built from a list of measured and predicted phases of these elements, in the same method. Most of those were relaxed by a learned potential and then loosely by DFT, which in a few left the potential's cell as it was.", "The states at the Fermi level are averaged over about 0.1 eV.", "The formation energy is relative to rhombohedral Sb, N₂ molecules and trigonal Se.", "Our list of phases has no other structure of this formula, so none was compared."], "structure": {"cell": {"a": 6.636, "b": 3.824, "c": 9.994, "beta": 82.52}, "sites": [["Sb", "2a", 0, 0, 0], ["N", "4i", 0.0557, 0, 0.5359], ["Se", "4i", 0.3661, 0, 0.8322]], "relaxed_in": "r²SCAN+rVV10", "before_relaxation": {"source": "a calculated one from the Alexandria database", "space_group": "C2/m", "cell": {"a": 6.729, "b": 3.879, "c": 11.717, "beta": 91.99}, "sites": [["Sb", "2a", 0, 0, 0], ["N", "4i", 0.0561, 0, 0.536], ["Se", "4i", 0.3246, 0, 0.8571]]}}, "values": {"formation_energy_eV_per_atom": -0.106, "energy_above_hull_meV_per_atom": 59, "cohesive_energy_eV_per_atom": 3.66, "band_gap_eV": 0.0, "states_at_fermi_level_per_eV_per_atom": 0.47, "unenhanced_sommerfeld_coefficient_mJ_per_K2_per_mol_of_atoms": 1.11, "density_g_per_cm3": 4.06, "volume_Å3_per_atom": 25.15, "magnetic_order": "none", "formation_energy_with_spin_orbit_eV_per_atom": -0.101, "band_gap_with_spin_orbit_eV": 0.0, "states_at_fermi_level_with_spin_orbit_per_eV_per_atom": 0.47, "dimensions_of_bonding": 2, "is_polar": false, "nearest_neighbours_Å": {"N–N": 1.09, "Sb–Se": 2.77}, "neighbours": {"Sb": "6 Se at 2.77 Å [SbSe₆ octahedron]", "N": "1 N at 1.09 Å", "Se": "3 Sb at 2.77 Å"}, "shortest_distances_of_other_pairs_Å": {"Sb–Sb": 3.82}, "lowest_mixture_of_other_formulas": [{"formula": "SbSe2", "space_group": "C2/m", "share_of_atoms": 0.6, "formation_energy_eV_per_atom": -0.242, "structure_is_by_analogy": true}, {"formula": "N2", "space_group": "P4_2/mnm", "share_of_atoms": 0.4, "formation_energy_eV_per_atom": -0.047, "structure_is_from": "the Materials Project"}], "energy_above_that_mixture_meV_per_atom": 59}, "notes_on_the_results": {"notes": ["Through its 6 Se, Sb shares edges with 6 Sb. That count leaves out N.", "The strongest bonds, judged by their lengths, form layers and separate N₂ groups, and the shortest contact between those is N–N at 3.22 Å. That joins two of one kind of part, and not parts of different kinds.", "No moments survive from a start with parallel spins."]}, "run_times": {"relaxation_and_ground_state": ["The learned potential PET-MAD, first guess at the structure, which DFT may not use (5 atoms): 14 s on 4 vCPUs (AMD EPYC).", "r²SCAN+rVV10 single point, 3 runs (5 atoms): from 10 s (243 k-points, light settings) to 17 s (243 k-points, spin-polarised, light settings) on 4 vCPUs (Intel Xeon), summing to 41 s.", "r²SCAN+rVV10 relaxation, 4 runs (5 atoms): from 9 s (300 k-points, 2 steps) to 27 s (300 k-points, spin-polarised, 9 steps) on 16 vCPUs (Intel Xeon), summing to 86 s.", "r²SCAN+rVV10 single point with band energies (5 atoms, 363 k-points, bands at 496 k-points): 24 s on 16 vCPUs (Intel Xeon).", "r²SCAN+rVV10 single point with density of states (5 atoms, 192 k-points, 1,536-point k-mesh for the density of states): 6 s on 16 vCPUs (Intel Xeon).", "r²SCAN+rVV10+SOC single point with density of states (5 atoms, 192 k-points, 1,536-point k-mesh for the density of states): 16 s on 16 vCPUs (Intel Xeon).", "Together these used 39 vCPU-minutes."]}}